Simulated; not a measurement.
{"formula": "Si3N4", "space_group": "P31c", "property": "point defect", "of": {"defect": "K on Si's site", "site": ["Si", "6c", 0.082, 0.5125, 0]}, "method": {"name": "DD-RSH-CAM supercell at one k-point, with the atoms relaxed from where r²SCAN left them after a search in PBEsol, and corrected for its size, with r²SCAN's changes of energy in a larger supercell of 168 atoms", "program": "VASP 6.6.1, with our DFT code for the band gap and the permittivities, and pydefect 0.10.1 for the correction", "known_error": "This sort of defect wasn't checked systematically, but donors' levels deeper than 0.1 eV were 0.4 eV from measured ones on average, and anion vacancies' 0.2 eV; those tests had no larger supercell and no relaxation in the hybrid. This method failed a later check on impurities of many sorts, though it would have passed without the cases in Ge. It missed 6 of 24 measured levels, and we allowed at most a fifth. With each missed one put at a band edge, it was off by 19% of the gap on average, and a guess of mid-gap by 28%. That leaves out 82 more, which it hadn't settled or hadn't been run for. Of the 17 in hosts other than Ge it missed 3, and was off by 14%, against that guess's 25%."}, "notes": ["The remaining notes are on the crystal's structure and ground state.", "The gap in r²SCAN is typically 20 to 30% too narrow, by our tests."], "caution": "Some of these results are doubtful; see the notes after them.", "values": {"host_band_gap_eV": 7.29, "stable_charges": null, "transition_levels": [{"charges": "+1/0", "above_valence_band_eV": null, "below_conduction_band_eV": null}, {"charges": "0/-1", "above_valence_band_eV": 2.05, "below_conduction_band_eV": 5.24}, {"charges": "-1/-2", "above_valence_band_eV": 4.09, "below_conduction_band_eV": 3.2}, {"charges": "-2/-3", "above_valence_band_eV": 4.23, "below_conduction_band_eV": 3.07}], "capture_of_a_carrier": {"charge_before": -2, "captures": "hole", "zero_phonon_line_eV": 4.09, "relaxation_energy_eV": 3.1, "mean_phonon_energy_meV": 34, "huang_rhys_factor": 91.8, "classical_barrier_to_nonradiative_capture_eV": 0.08, "emission_peak_if_radiative_eV": null, "emission_width_at_300_K_eV": null}}, "structure": {"cell": {"a": 7.752, "c": 5.62}, "sites": [["Si", "6c", 0.082, 0.5125, 0], ["Si", "6c", 0.0863, 0.8329, 0.2921], ["N", "2a", 0, 0, 0.2927], ["N", "2b", "1/3", "2/3", 0.9444], ["N", "6c", 0.0034, 0.6852, 0.0386], ["N", "6c", 0.0455, 0.3902, 0.2727]], "relaxed_in": "r²SCAN", "starting_structure": "a calculated one from the Materials Project"}, "ground_state": {"method": "r²SCAN", "program": "our DFT code", "energy_above_hull_meV_per_atom": 0, "magnetic_order": "none"}, "notes_on_the_results": {"notes": ["Charges from +1 to −3 were calculated, in a supercell of 84 atoms whose images lie 9.6 Å apart. There, at one mean-value k-point, away from Γ, VASP relaxed 89 defect structures with PBEsol, and then, with r²SCAN, the best at each charge that the defect held. A relaxation stops, often at its first step in the second functional, once it is predicted to gain under 4 meV more in the first or 8 meV in the second, and that gain is counted. One that runs out of steps may have up to 50 meV left. The size correction (after Kumagai and Oba) uses a static permittivity of 7.6 to 7.8 by axis. Each of two sites of Si had its own search through the charges. The numbers here are for the site Si1, on which the defect costs least in r²SCAN, to within 0.05 eV, at a charge of 0.", "VASP then relaxed the perfect cell and five of the defect's structures in DD-RSH-CAM, on the same lattice. The perfect cell's atoms moved by up to 0.02 Å, which gained 0.03 eV, and the defect's structures were given the same moves beforehand. The valence-band top is the perfect cell's highest level, moved by r²SCAN's step from its k-point to the true top. The gap of 7.29 eV is DD-RSH-CAM's by our DFT code on r²SCAN's structure, plus the 0.02 eV by which relaxing widened it at the cell's k-point. DD-RSH-CAM's share of exact exchange falls from 100% at short range to 25% at long range, which is the inverse of the crystal's electronic permittivity, and is half way between at 0.3 Å.", "The study in r²SCAN has these doubts. At a charge of +1, but for the move of the valence-band top to HSE06's, holes are bound hardly more deeply than in the perfect crystal, if at all, and may lie on the host. So that charge isn't counted. Whether a charge more positive than 0 is stable isn't known, since that turns on an energy that this method can't give. The hybrid started only from its structures, so a level beside a charge of +1 isn't settled here either.", "With r²SCAN, VASP also relaxed the states that are stable or nearly so in a larger supercell, of 168 atoms whose images lie 13.4 Å apart, and corrected them likewise. That changed their energies by −0.11 eV at +1, −0.04 eV at 0, −0.04 eV at −1, −0.08 eV at −2 and −0.19 eV at −3. DD-RSH-CAM wasn't run in that cell, and its energies at those charges are given the same changes. A still larger cell might move a level by up to as much again, either way.", "As the Fermi level rises through the gap, the defect's charge seems to go from +1 to 0, then −1, then −2, then −3. (+1/0) isn't settled, and came out 1.26 eV above the valence-band top and 6.04 eV below the conduction-band bottom. (0/−1) lies 2.05 eV above the valence-band top and 5.24 eV below the conduction-band bottom. (−1/−2) lies 4.09 eV above the valence-band top and 3.20 eV below the conduction-band bottom. (−2/−3) lies 4.23 eV above the valence-band top and 3.07 eV below the conduction-band bottom.", "Counting from the valence-band top, the study from r²SCAN's energies, in HSE06's gap of 6.1 eV, has (+1/0) at 0.53 eV; (0/−1) at 1.37 eV; (−1/−2) at 3.13 eV; (−2/−3) at 3.49 eV. That puts (+1/0) 5.60 eV, (0/−1) 4.76 eV, (−1/−2) 3.00 eV and (−2/−3) 2.64 eV below HSE06's conduction-band bottom. Not all of that study's levels are settled.", "At a charge of −3, it has 7 N at 2.51 to 2.90 Å and 4 Si at 3.00 to 3.06 Å, where Si had 4 N at 1.74 Å and 3 Si at 2.96 to 3.11 Å (of which 1 N is now 4.22 Å away), and lies 2.4 Å off the site. At a charge of −2, with one unpaired electron and 76% of the atoms' spin on one N, it has 7 N at 2.53 to 2.98 Å and 3 Si at 2.98 to 3.02 Å, where Si had 4 N at 1.74 Å and 3 Si at 2.96 to 3.11 Å (of which 1 N is now 4.21 Å away), and lies 2.3 Å off the site. At a charge of −1, it has 7 N at 2.53 to 2.95 Å and 3 Si at 3.01 Å, where Si had 4 N at 1.74 Å and 3 Si at 2.96 to 3.11 Å (of which 1 N is now 4.90 Å away), and lies 2.3 Å off the site, and one N atom has moved 1.0 Å away from the defect's site, and two N have formed a bond of 1.49 Å. At a charge of 0, with one unpaired electron and 77% of the atoms' spin on one N, it has 8 N at 2.52 to 3.04 Å and 3 Si at 3.00 to 3.06 Å, where Si had 4 N at 1.74 Å and 2 Si at 2.96 to 3.11 Å (of which 1 N is now 4.97 Å away), and lies 2.4 Å off the site, and one N atom has moved 1.0 Å away from the defect's site, and two N have formed a bond of 1.49 Å. At a charge of +1, with two unpaired electrons and 80% of the atoms' spin on two N, it has 10 N at 2.54 to 3.07 Å and 4 Si at 2.85 to 3.02 Å, where Si had 4 N at 1.74 Å and 2 Si at 2.94 to 3.02 Å (of which 2 N are now 3.50 to 4.67 Å away), and lies 2.9 Å off the site, and one N atom has moved 1.0 Å away from the defect's site, and two N have formed a bond of 1.48 Å.", "The defect's own relaxation in DD-RSH-CAM gained 0.05 eV at +1, 0.31 eV at 0, 0.03 eV at −1, 0.03 eV at −2 and 0.03 eV at −3.", "At a charge of −2 the defect can capture a hole from the valence-band top, which frees 4.09 eV. The atoms then move, by 4.1 amu^½ Å in mass-weighted distance, and give 3.10 eV to phonons, so the emission peaks at 1.00 eV. Of that relaxation, 0.23 eV is the correction for the cell's size, mostly for the ions' polarisation beyond it. The motion and its forces are only those within the cell. By the forces that set off that motion, the phonons' mean energy is 34 meV, and so the Huang–Rhys factor is 92. That makes the band 0.76 eV wide at half its height in the cold, and 1.01 eV at 300 K. The two states' parabolas cross 0.08 eV up, which is the classical barrier to capture without light. Any error in DD-RSH-CAM's gap passes into these energies. Stiff modes rule the phonons' mean energy, so the Huang–Rhys factor is a lower bound. By these energies so much of what the capture frees goes to phonons that it would hardly give light, so its peak and width are only for information. This hybrid's light wasn't checked against measurement.", "The levels on the other site are only for information, and are from r²SCAN's energies in the first supercell, counted from HSE06's valence-band top. On Si2 it costs 1.02 eV more in mid-gap, and has (+3/0) at 1.12 eV; (0/−1) at 1.68 eV; (−1/−2) at 2.25 eV; (−2/−3) at 3.00 eV.", "Each charge's spin was chosen at a k-point that splits degenerate levels, and in PBEsol unless another came close there, so a higher one may be the true one. At a charge of −3, −2, −1, 0 and +1 it has moved so far that it is really an interstitial beside a vacancy. This K has no valence electron left to give once the defect's charge is −3, so at −1 the further holes are on the host's atoms. Only the nearest neighbours are listed, so longer bonds may be left out. An element's sites are numbered in the order in which the structure lists them.", "The charge −2 is stable by only 0.07 eV, which is within this method's error, so it may not be stable at all.", "Another form of this crystal is 3 meV per atom lower, so this one may be unstable to a distortion that this supercell can't hold.", "This defect has no settled list of stable charges in HSE06 or DD-RSH-CAM, so the functionals aren't compared on those, or on whether it has donor or acceptor levels. Of the levels that can be compared, (0/−1) differs most: r²SCAN, HSE06 and DD-RSH-CAM put it 22%, 20% and 28% of the way up their gaps, and differ by 8% of the gap. Levels that aren't settled in HSE06 or DD-RSH-CAM are left out of this comparison, and the functionals may differ more on those. These results aren't independent: each hybrid starts from r²SCAN's structures and spins and tries no other charge, and r²SCAN takes HSE06's band edges.", "Across a series of dopants on Si's site in this crystal, r²SCAN, HSE06 and DD-RSH-CAM mostly agree on the trend of the levels that all three give as values. Among 11 dopants, 38 pairs of those levels have the same charges and lie at least 5% of the gap apart in some functional, and all three put 37 of these pairs in the same order. That leaves out any level that one of them doesn't settle, on which they may agree less. On whether a dopant can turn positive, negative, both or neither anywhere in the gap, they agree for 6 of the 7 whose stable charges all three give."]}, "run_times": {"this_property": ["Our DFT code, r²SCAN DFPT permittivity and Born charges with their ground state (28 atoms, 36 k-points, further k-points of its own for the field's response): 18 s on 16 vCPUs (AMD EPYC).", "Our DFT code, RPA@r²SCAN dielectric matrix at one q-point with its ground state (28 atoms, 2 k-points, 1,220 empty bands, 150 eV screening cutoff): 26 s on 16 vCPUs (AMD EPYC).", "Our DFT code, DD-RSH-CAM single point (28 atoms, 24 k-points): 44 s on 16 vCPUs (AMD EPYC).", "Our DFT code, DD-RSH-CAM's screened stand-in single point with band energies (28 atoms, 24 k-points, bands at 1 k-point): 56 s on 16 vCPUs (AMD EPYC).", "Our DFT code, r²SCAN single point (28 atoms, 36 k-points): 8 s on 4 vCPUs (AMD EPYC).", "Our DFT code, HSE06 single point with band energies (28 atoms, 24 k-points, bands at 1 k-point): 51 s on 16 vCPUs (AMD EPYC).", "Our DFT code, r²SCAN single point with band energies (28 atoms, 80 k-points, bands at 4 k-points): 10 s on 4 vCPUs (AMD EPYC).", "Our DFT code, r²SCAN DFPT Γ-point phonons, permittivity and Born charges with their ground state (28 atoms, 36 k-points, further k-points of its own for the field's response): 52 s on 16 vCPUs (AMD EPYC).", "pydefect, finite-size charge corrections, 105 runs: 2 to 3 s each on 4 vCPUs, summing to 4.0 min.", "Its runs, timed or not, include those on the perfect crystal, and the semilocal search for the defect's structures."]}}